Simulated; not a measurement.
{"formula": "Sc8CoAg2", "space_group": "C2/m", "property": "relaxed structure and formation energy", "method": {"name": "r²SCAN", "program": "dft", "known_error": "On magnetic metals in our tests, it missed measured formation enthalpies by 0.08 eV per atom and volumes by 2% on average. Its competing phases and elements may have used any of our builds. Put on one zero, their energies agreed within 0.13 meV per atom in nine of ten, but about one magnetic run in fifty ended in another state."}, "notes": ["A learned potential took the relaxation's first steps, and DFT finished it. No distortion of lower symmetry was looked for, except any that an order of spins or orbitals brings, so the crystal may be unstable against one.", "The hull is built from a list of measured and predicted phases of these elements, in the same method. Most of those were relaxed by a learned potential and then loosely by DFT, which in a few left the potential's cell as it was.", "In our tests the cohesive energies of 22 transition metals missed by 0.4 eV per atom on average, and a compound carries its elements' errors in proportion.", "The states at the Fermi level are averaged over about 0.1 eV.", "A label such as Sc1 counts that element's sites, in the structure's order.", "The formation energy is relative to hcp Sc (ferromagnetic in r²SCAN, unlike the real metal; the moments lower that metal by about 40 meV per Sc atom), ferromagnetic fcc Co (lower in r²SCAN than its usual form) and fcc Ag.", "Our list of phases has no other structure of this formula, so none was compared.", "r²SCAN puts the magnetic metals Cr, Fe and Co too low in energy beside many of their compounds, so one that has been made can seem unstable, most of all where that element is among its competing phases. In our tests, the formation energies of CoSb, Co₂P, Zr₂Co, HfCo₂, FeGe, FeSi and Cr₃Si lay about 0.1 to 0.2 eV per atom above measured ones, but those of Pt's alloys with Cr or Fe (CrPt₃, FePt, FePt₃ and Fe₃Pt) lay about as far below.", "r²SCAN can give a metal moments that are too large, or that the real one lacks, and can choose the wrong order."], "caution": "Some of these results are doubtful; see the notes after them.", "values": {"formation_energy_eV_per_atom": -0.15, "energy_above_hull_meV_per_atom": 17, "cohesive_energy_eV_per_atom": 4.03, "band_gap_eV": 0.0, "states_at_fermi_level_per_eV_per_atom": 0.59, "unenhanced_sommerfeld_coefficient_mJ_per_K2_per_mol_of_atoms": 1.4, "density_g_per_cm3": 4.5, "volume_Å3_per_atom": 21.27, "magnetic_order": "ferromagnetic", "kind_of_order_is_decided_in_this_method": false, "net_moment_μB_per_formula_unit": 0.89, "dimensions_of_bonding": 3, "is_polar": false, "nearest_neighbours_Å": {"Sc–Co": 2.62, "Sc–Ag": 2.71}, "neighbours": {"Sc1": "1 Co at 2.65 Å, 2 Ag at 3.06 Å and 8 Sc at 3.13 to 3.47 Å", "Sc2": "1 Co at 2.62 Å, 3 Ag (1 at 2.73 and 2 at 3.03 Å) and 7 Sc at 3.14 to 3.47 Å", "Sc3": "3 Ag (1 at 2.71 and 2 at 3.10 Å) and 10 Sc at 3.14 to 3.60 Å", "Sc4": "1 Ag at 2.75 Å, 2 Co at 2.86 Å and 8 Sc at 3.01 to 3.54 Å", "Co": "8 Sc (2 at 2.62, 2 at 2.65 and 4 at 2.86 Å) [cube]", "Ag": "9 Sc at 2.71 to 3.10 Å"}, "lowest_mixture_of_other_formulas": [{"formula": "Sc2CoAg", "space_group": "P4/mmm", "share_of_atoms": 0.364, "formation_energy_eV_per_atom": -0.314, "structure_is_from": "Alexandria"}, {"formula": "Sc", "share_of_atoms": 0.364}, {"formula": "Sc2Ag", "space_group": "Fd-3m", "share_of_atoms": 0.273, "formation_energy_eV_per_atom": -0.195, "structure_is_from": "Alexandria"}], "energy_above_that_mixture_meV_per_atom": 17}, "structure": {"cell": {"a": 15.973, "b": 4.872, "c": 6.363, "beta": 109.09}, "sites": [["Sc", "4i", 0.0934, 0, 0.4301], ["Sc", "4i", 0.1585, 0, 0.9606], ["Sc", "4i", 0.3037, 0, 0.7091], ["Sc", "4i", 0.4748, 0, 0.2078], ["Co", "2a", 0, 0, 0], ["Ag", "4i", 0.3174, 0, 0.2961]], "relaxed_in": "r²SCAN", "before_relaxation": {"source": "a calculated one from the Alexandria database", "space_group": "C2/m", "cell": {"a": 15.894, "b": 4.878, "c": 6.404, "beta": 109.93}, "sites": [["Sc", "4i", 0.0928, 0, 0.4224], ["Sc", "4i", 0.156, 0, 0.9552], ["Sc", "4i", 0.3039, 0, 0.7128], ["Sc", "4i", 0.4762, 0, 0.2083], ["Co", "2a", 0, 0, 0], ["Ag", "4i", 0.3183, 0, 0.3]]}}, "notes_on_the_results": {"notes": ["The magnetic order is undecided, since the lowest states are too close to rank with confidence."]}, "run_times": {"relaxation_and_ground_state": ["The learned potential PET-OMat, first guess at the structure, which DFT may not use (11 atoms): 11 s on 4 vCPUs (AMD EPYC).", "r²SCAN single point, 2 runs (11 atoms): 14 s (200 k-points, light settings) and 22 s (48 k-points, spin-polarised) on 4 vCPUs (AMD EPYC).", "r²SCAN single point, 16 runs (spin-polarised): from 11 s (11 atoms, 200 k-points, light settings) to 2.9 min (44 atoms, 120 k-points) on 16 vCPUs (AMD EPYC), summing to 13 min.", "r²SCAN relaxation, 2 runs (spin-polarised): 30 s (11 atoms, 200 k-points, 5 steps) and 3.2 min (44 atoms, 54 k-points, 9 steps) on 16 vCPUs (AMD EPYC).", "r²SCAN single point with band energies (11 atoms, 480 k-points, bands at 282 k-points, spin-polarised): 51 s on 16 vCPUs (AMD EPYC).", "Together these used 4.7 vCPU-hours."]}}